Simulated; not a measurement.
{"material": "amorphous SiO₂/largely crystalline HfO₂ with an oxide layer of 75% V and 25% Tc", "family": "dipole layers between amorphous silica and largely crystalline hafnia", "design": {"dopant": "Tc", "codopant": "V", "share": 75}, "added_cations_1e14_per_cm2": {"Tc": 1.81, "V": 5.44}, "method": "Learned potentials made this structure. NEP89 quenched the two films, and PET-MAD relaxed them, and then, with every mass set to 25 u, melted the middle of the stack at 5000 K, held it at 3200 K for 4.5 ps, cooled it to 1400 K in 9 ps and then to 100 K, and relaxed it. r²SCAN at 500 eV (PAW, Γ point, dipole correction) then relaxed it for up to 12 steps, towards 0.12 eV/Å. Atoms tagged 0 stayed where the potentials put them, and those tagged 2 moved as one body. The undoped stacks' and crystalline oxides' values were calculated beforehand in the DFT code, with the same PAW files. A threshold shift is the vacuum step of a blank, which is the same stack with a layer of HfO₂, less this stack's. In trials with Tc alone, no chain of bonds joined the silica to the hafnia in 8 of 11 cells. The shift of such a cell is that of two separate faces with the oxide between them, and not of a bonded gate stack.", "check_against_measurements": "This method missed its check: for six elements, differences between mean shifts were 0.32 V off, where 0.25 was allowed and predicting no change gives 0.44. That supports a large change's direction, and not its size. The other quantities are unchecked. No measured shift was compared for Tc. No measured shift was compared for V.", "limits": "There is no silicon channel, gate metal or fixed charge, and the layer was put at the interface by hand. The potentials have no explicit long-range electrostatics. PET-MAD's energies favour large dipoles more than r²SCAN's do, so it probably exaggerates differences between layers. The slab's free faces can set its gap. The melt's height is fixed by an assumed volume for each oxide, which the added thickness mostly repeats.", "note": "This is one small glass. Its step scatters from glass to glass by 0.6 to 1.2 V, depending on the layer, so only the mean of many is a prediction. A state's shares are as the DFT code divides it among the atoms, and another division would give other shares.", "zero_of_the_shifts": "The blank only adds HfO₂ to HfO₂, which should shift nothing, yet its vacuum step lies 0.26 ± 0.05 V from that of the stack with no layer, for an unknown cause. So the zero of these shifts is unsure by about that much, and those from the blank were mostly more negative than the measured ones. This layer's mean shift is negative from the blank and positive from the stack with no layer, so the calculation doesn't show which way it moves a threshold.", "r2SCAN": {"vacuum_step_hafnia_less_silica_eV": -1.419, "slab_gap_eV": 2.017, "highest_filled_state_shares": {"O": 0.95, "Si": 0.0, "Hf": 0.04, "Tc": 0.0, "V": 0.0}, "lowest_empty_state_shares": {"O": 0.23, "Si": 0.0, "Hf": 0.02, "Tc": 0.0, "V": 0.75}, "threshold_shift_V": 0.124, "largest_force_left_eV_per_angstrom": 0.048, "dopants": {"Tc": {"effective_coordination_number": 3.82, "oxygen_bond_angstrom": 1.728, "share_of_its_oxygens_on_Si": 0.11, "share_of_its_oxygens_on_Hf": 0.33}, "V": {"effective_coordination_number": 3.82, "oxygen_bond_angstrom": 1.744, "share_of_its_oxygens_on_Si": 0.0, "share_of_its_oxygens_on_Hf": 0.73}}, "Si_O_Si_bridges": 45, "oxygens_on_one_Si": 6, "O_O_bonds": 0}, "structure_from_the_learned_potentials": {"cell_angstrom": [10.5, 10.5, 31.0], "elements": "O O Si O O O O Si O O O Si O O O Si O Si Si O O O O O O O Si O Si Si O O O Si O O Si O Si O Si O O O O Si O O Si O Si O O O O Si O O Si O O Si Si O O Si Si O Si Si O O O O Hf O O O O O O O O O Hf Hf O Hf Hf O O Hf O Hf O O O Hf O Hf Hf O O O O O O Hf Hf O O O Hf Hf O O Hf O Hf O O Hf O O O Hf O O O O Hf Hf O Hf O O O Hf O O O O Hf Hf O O Tc O O V O O O V O O O O Tc O O O V V O O O V O V O O O O", "tags": "100010011000011001001011001001101010111110011001111100111000010011110011221211122212221211122112112121212221221112121211222212211112221121112121111111111111111111111111111111", "positions_angstrom": [[6.399, 9.032, 10.103], [10.329, 9.98, 5.671], [3.38, 1.358, 6.374], [6.757, 5.049, 8.568], [0.56, 9.26, 10.238], [6.169, 8.656, 5.871], [4.841, 9.188, 8.053], [3.451, 8.984, 11.899], [10.333, 7.456, 18.861], [3.032, 5.545, 5.446], [8.821, 7.913, 5.747], [7.364, 7.682, 6.415], [7.902, 3.769, 6.599], [8.478, 7.399, 10.291], [0.13, 2.807, 13.229], [0.332, 0.782, 6.49], [10.494, 8.426, 7.78], [4.339, 2.024, 9.375], [10.331, 9.633, 8.869], [9.469, 2.91, 8.595], [9.391, 3.796, 11.049], [4.723, 3.605, 9.196], [5.364, 5.993, 10.634], [5.461, 0.84, 9.458], [10.488, 4.592, 6.891], [1.016, 7.548, 5.48], [10.364, 3.32, 9.885], [3.54, 8.05, 6.109], [9.413, 3.357, 7.035], [5.53, 6.729, 12.118], [7.317, 2.523, 17.966], [0.295, 0.471, 8.093], [0.677, 2.117, 10.647], [10.304, 8.426, 6.149], [3.744, 9.33, 10.33], [1.853, 0.997, 6.054], [0.37, 9.196, 11.852], [5.588, 5.605, 13.255], [3.752, 1.352, 12.453], [7.716, 3.5, 13.263], [0.712, 1.627, 12.204], [9.912, 2.078, 6.167], [6.963, 6.157, 6.111], [6.827, 3.91, 10.896], [0.865, 4.504, 9.361], [3.625, 4.202, 6.212], [1.872, 6.428, 7.612], [1.88, 8.798, 12.31], [7.758, 8.534, 9.402], [3.773, 1.93, 10.919], [5.854, 4.645, 9.844], [6.883, 7.668, 12.326], [3.558, 1.579, 7.981], [3.666, 2.724, 5.523], [7.447, 6.284, 15.579], [5.087, 9.755, 9.516], [4.086, 10.279, 12.634], [4.324, 0.111, 5.907], [2.386, 6.914, 6.128], [5.187, 4.408, 6.58], [7.48, 7.823, 8.014], [8.409, 7.283, 11.902], [4.714, 9.126, 6.452], [2.556, 3.998, 7.436], [9.69, 8.194, 12.391], [8.087, 4.201, 11.877], [4.865, 2.126, 15.224], [2.188, 1.525, 12.821], [6.7, 4.818, 6.957], [1.29, 4.928, 7.848], [8.487, 5.731, 12.334], [8.746, 9.803, 9.216], [6.404, 5.787, 25.49], [1.153, 8.541, 23.729], [2.661, 3.369, 20.185], [1.145, 5.813, 23.538], [3.399, 1.919, 15.992], [9.484, 4.489, 17.936], [6.426, 9.801, 21.962], [4.657, 8.543, 23.717], [4.656, 0.568, 23.532], [6.404, 0.537, 25.485], [5.373, 3.647, 15.498], [2.901, 5.788, 25.483], [9.906, 9.661, 24.026], [8.152, 1.824, 25.122], [2.823, 4.684, 21.91], [8.152, 7.073, 25.119], [8.026, 0.533, 21.442], [9.154, 1.614, 16.083], [5.34, 1.606, 19.392], [4.653, 1.826, 25.116], [4.652, 3.291, 23.727], [4.724, 0.56, 21.346], [6.426, 4.633, 21.914], [9.903, 8.226, 25.554], [8.385, 4.154, 15.861], [9.861, 3.686, 19.966], [6.401, 8.228, 25.541], [4.672, 5.71, 21.424], [4.653, 7.078, 25.111], [4.445, 10.318, 17.563], [6.401, 2.978, 25.55], [7.163, 10.313, 19.671], [1.149, 3.289, 23.726], [9.9, 5.784, 25.49], [8.159, 8.538, 23.729], [6.266, 0.59, 17.792], [9.898, 4.408, 24.019], [9.9, 2.976, 25.547], [6.133, 7.025, 20.926], [9.867, 4.636, 21.834], [8.074, 6.121, 21.4], [2.9, 4.409, 24.019], [10.062, 10.131, 19.409], [2.907, 8.227, 25.54], [1.284, 0.448, 21.314], [9.907, 0.535, 25.498], [6.718, 4.649, 14.54], [9.883, 10.19, 21.894], [2.901, 2.977, 25.546], [2.906, 9.66, 24.015], [8.159, 0.562, 23.541], [4.654, 5.813, 23.534], [9.934, 7.085, 21.529], [1.152, 1.824, 25.118], [2.908, 0.536, 25.483], [6.295, 1.862, 21.728], [4.67, 9.25, 20.201], [0.85, 10.484, 17.016], [6.523, 3.159, 20.214], [6.403, 4.409, 24.021], [8.15, 3.284, 23.726], [1.15, 7.075, 25.118], [4.633, 4.224, 20.038], [8.455, 2.275, 20.561], [8.151, 5.812, 23.537], [1.251, 6.175, 21.438], [10.012, 6.83, 16.379], [3.176, 1.872, 21.366], [1.149, 0.566, 23.537], [8.008, 4.737, 19.98], [6.41, 9.66, 24.016], [2.726, 0.646, 17.616], [9.926, 2.078, 18.373], [5.959, 1.148, 15.873], [8.713, 5.903, 16.83], [8.197, 8.094, 20.39], [1.166, 4.845, 19.917], [8.793, 2.87, 17.045], [8.349, 10.224, 17.394], [3.158, 7.036, 20.975], [0.744, 3.392, 16.308], [9.842, 0.386, 17.775], [4.223, 7.649, 12.325], [2.962, 9.917, 21.962], [0.279, 5.506, 14.141], [2.663, 5.017, 17.166], [1.223, 4.257, 13.575], [4.652, 2.066, 13.585], [6.232, 8.356, 18.356], [2.865, 8.072, 18.511], [9.998, 8.401, 20.067], [2.943, 8.665, 19.959], [2.596, 4.039, 14.606], [1.842, 4.724, 12.094], [2.536, 2.565, 18.291], [6.442, 8.653, 19.897], [7.941, 6.582, 18.143], [2.335, 3.564, 16.602], [0.808, 2.315, 20.665], [2.337, 10.464, 19.534], [10.481, 0.199, 12.364], [1.22, 8.481, 20.773]]}, "structure_after_r2SCAN": {"cell_angstrom": [10.5, 10.5, 31.0], "elements": "O O Si O O O O Si O O O Si O O O Si O Si Si O O O O O O O Si O Si Si O O O Si O O Si O Si O Si O O O O Si O O Si O Si O O O O Si O O Si O O Si Si O O Si Si O Si Si O O O O Hf O O O O O O O O O Hf Hf O Hf Hf O O Hf O Hf O O O Hf O Hf Hf O O O O O O Hf Hf O O O Hf Hf O O Hf O Hf O O Hf O O O Hf O O O O Hf Hf O Hf O O O Hf O O O O Hf Hf O O Tc O O V O O O V O O O O Tc O O O V V O O O V O V O O O O", "tags": "100010011000011001001011001001101010111110011001111100111000010011110011221211122212221211122112112121212221221112121211222212211112221121112121111111111111111111111111111111", "positions_angstrom": [[6.394, 9.039, 10.102], [10.329, 9.98, 5.671], [3.38, 1.358, 6.374], [6.757, 5.049, 8.568], [0.558, 9.259, 10.238], [6.169, 8.656, 5.871], [4.841, 9.188, 8.053], [3.436, 9.01, 11.886], [10.182, 7.599, 18.743], [3.032, 5.545, 5.446], [8.821, 7.913, 5.747], [7.364, 7.682, 6.415], [7.902, 3.769, 6.599], [8.467, 7.398, 10.283], [0.034, 2.74, 13.284], [0.332, 0.782, 6.49], [10.494, 8.426, 7.78], [4.335, 2.028, 9.372], [10.331, 9.633, 8.869], [9.469, 2.91, 8.595], [9.359, 3.797, 11.041], [4.723, 3.605, 9.196], [5.353, 6.024, 10.589], [5.464, 0.852, 9.456], [10.488, 4.592, 6.891], [1.016, 7.548, 5.48], [10.351, 3.328, 9.889], [3.54, 8.05, 6.109], [9.413, 3.357, 7.035], [5.515, 6.747, 12.076], [7.138, 2.496, 18.039], [0.295, 0.471, 8.093], [0.639, 2.121, 10.671], [10.304, 8.426, 6.149], [3.736, 9.375, 10.324], [1.853, 0.997, 6.054], [0.366, 9.182, 11.849], [5.532, 5.599, 13.189], [3.717, 1.383, 12.45], [7.676, 3.51, 13.261], [0.672, 1.627, 12.226], [9.912, 2.078, 6.167], [6.963, 6.157, 6.111], [6.794, 3.921, 10.899], [0.864, 4.502, 9.363], [3.625, 4.202, 6.212], [1.872, 6.428, 7.612], [1.875, 8.788, 12.3], [7.752, 8.539, 9.399], [3.756, 1.935, 10.91], [5.841, 4.656, 9.834], [6.874, 7.664, 12.31], [3.558, 1.579, 7.981], [3.666, 2.724, 5.523], [7.459, 6.32, 15.396], [5.088, 9.768, 9.51], [4.029, 10.308, 12.646], [4.324, 0.111, 5.907], [2.386, 6.914, 6.128], [5.187, 4.408, 6.58], [7.48, 7.823, 8.014], [8.401, 7.279, 11.892], [4.714, 9.126, 6.452], [2.556, 3.998, 7.436], [9.687, 8.179, 12.383], [8.06, 4.203, 11.871], [4.781, 2.161, 15.228], [2.162, 1.603, 12.828], [6.7, 4.818, 6.957], [1.29, 4.928, 7.848], [8.473, 5.729, 12.317], [8.746, 9.803, 9.215], [6.292, 5.852, 25.429], [1.041, 8.606, 23.669], [2.537, 3.415, 20.13], [1.033, 5.879, 23.477], [3.301, 1.962, 15.961], [9.381, 4.514, 17.868], [6.323, 9.838, 21.882], [4.545, 8.608, 23.657], [4.544, 0.633, 23.472], [6.292, 0.602, 25.425], [5.274, 3.684, 15.501], [2.789, 5.854, 25.423], [9.794, 9.726, 23.966], [8.04, 1.889, 25.062], [2.718, 4.733, 21.842], [8.04, 7.138, 25.059], [7.933, 0.619, 21.404], [8.958, 1.631, 16.106], [5.136, 1.57, 19.35], [4.541, 1.891, 25.056], [4.54, 3.357, 23.666], [4.592, 0.599, 21.28], [6.32, 4.694, 21.847], [9.791, 8.291, 25.494], [8.148, 4.141, 15.919], [9.744, 3.745, 19.924], [6.289, 8.294, 25.481], [4.569, 5.744, 21.362], [4.541, 7.143, 25.05], [4.236, 10.3, 17.464], [6.289, 3.044, 25.49], [7.091, 10.414, 19.65], [1.037, 3.354, 23.666], [9.788, 5.849, 25.429], [8.047, 8.603, 23.669], [6.067, 0.475, 17.784], [9.786, 4.473, 23.959], [9.788, 3.042, 25.487], [6.001, 7.074, 20.812], [9.733, 4.69, 21.779], [7.955, 6.158, 21.328], [2.788, 4.474, 23.959], [9.969, 10.224, 19.388], [2.795, 8.293, 25.48], [1.167, 0.512, 21.246], [9.795, 0.601, 25.438], [6.63, 4.648, 14.494], [9.774, 10.228, 21.839], [2.789, 3.043, 25.486], [2.794, 9.726, 23.955], [8.047, 0.628, 23.481], [4.542, 5.878, 23.474], [9.819, 7.119, 21.428], [1.04, 1.89, 25.058], [2.796, 0.602, 25.423], [6.167, 1.907, 21.651], [4.567, 9.302, 20.137], [0.692, 10.513, 16.943], [6.388, 3.172, 20.119], [6.291, 4.475, 23.96], [8.038, 3.35, 23.666], [1.038, 7.14, 25.058], [4.517, 4.248, 19.98], [8.347, 2.364, 20.568], [8.039, 5.878, 23.477], [1.146, 6.245, 21.379], [9.949, 6.817, 16.364], [3.029, 1.904, 21.303], [1.037, 0.631, 23.477], [7.883, 4.796, 19.895], [6.298, 9.726, 23.955], [2.558, 0.681, 17.555], [9.769, 2.123, 18.354], [5.853, 1.176, 15.91], [8.606, 5.921, 16.752], [8.077, 8.13, 20.327], [1.05, 4.908, 19.869], [8.584, 2.866, 17.095], [8.274, 10.151, 17.335], [3.066, 7.091, 20.94], [0.657, 3.422, 16.098], [9.698, 0.407, 17.714], [4.23, 7.687, 12.295], [2.837, 9.952, 21.889], [0.107, 5.442, 14.239], [2.505, 5.056, 17.133], [1.088, 4.219, 13.686], [4.623, 2.087, 13.585], [6.169, 8.634, 18.284], [2.775, 8.065, 18.483], [9.893, 8.472, 20.01], [2.844, 8.693, 19.918], [2.575, 4.124, 14.594], [1.606, 4.694, 12.172], [2.377, 2.607, 18.23], [6.372, 8.733, 19.884], [7.784, 6.641, 18.012], [2.228, 3.608, 16.535], [0.69, 2.374, 20.606], [2.209, 10.484, 19.467], [10.483, 0.18, 12.374], [1.108, 8.483, 20.704]]}, "run_times": ["melt and quench of 2 cells with the learned potential PET-MAD, 64 runs (174 atoms): 2,580 to 5,944 s each on 4 vCPUs (AMD EPYC, Intel Xeon).", "r²SCAN relaxation, 127 runs (174 atoms): 127 to 1,290 s each on 16 vCPUs (AMD EPYC, Intel Xeon).", "HSE06 single point, 4 runs (174 atoms): 1,443 to 2,003 s each on 16 vCPUs (Intel Xeon)."]}